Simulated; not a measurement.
{"formula": "Sn5Sb4Te", "space_group": "Immm", "property": "plasma frequency and Fermi velocity", "method": {"name": "r²SCAN+rVV10", "program": "The DFT code and BoltzTraP2 26.3.1", "known_error": "In our tests on 28 metals, its plasma frequencies missed the measured ones by 13% in the median and were mostly too high, most of all in the magnets Fe and FeSn, at 1.7 and 2.6 times the measured."}, "notes": ["BoltzTraP2 interpolated the bands from 6064 irreducible k-points. The sums over the Fermi surface are at 300 K, without spin–orbit coupling. The plasma frequency is Drude's, unscreened. All electrons are taken to have one mean free path λ, which isn't calculated. Correlations that make electrons heavier are left out."], "values": {"plasma_frequency_eV": 7.54, "rms_fermi_velocity_1e5_m_per_s": 12.9, "resistivity_times_mean_free_path_1e-16_ohm_m2": 11.5, "lowest_plasma_frequency_eV": 7.14, "highest_plasma_frequency_eV": 7.79, "resistivity_times_mean_free_path_along_best_axis_1e-16_ohm_m2": 10.8, "resistivity_times_mean_free_path_along_worst_axis_1e-16_ohm_m2": 13.0}, "structure": {"cell": {"a": 4.31, "b": 6.112, "c": 21.938}, "sites": [["Sn", "2a", 0, 0, 0], ["Sn", "4i", 0, 0, 0.1979], ["Sn", "4i", 0, 0, 0.3948], ["Sb", "4j", 0.5, 0, 0.0986], ["Sb", "4j", 0.5, 0, 0.2978], ["Te", "2d", 0.5, 0, 0.5]], "relaxed_in": "r²SCAN+rVV10", "starting_structure": "a calculated one from the Alexandria database"}, "ground_state": {"method": "r²SCAN+rVV10", "program": "dft", "energy_above_hull_meV_per_atom": 18, "magnetic_order": "none"}, "notes_on_the_results": {"notes": ["The plasma frequency is 7.79 eV along a, 7.68 along c and 7.14 along b, with a root mean square of 7.54. On their own k-mesh, these sums have 0.38 states per eV and atom at the Fermi level.", "The resistivity times λ is 10.8 × 10⁻¹⁶ Ω m² along a, 11.0 along c and 13.0 along b, with a harmonic mean of 11.5."]}, "run_times": {"this_property": ["r²SCAN+rVV10 single point with band energies, 14 runs (10 atoms, 160 k-points): from 14 s (bands at 65 k-points) to 71 s (bands at 2,021 k-points) on 16 vCPUs (AMD EPYC), summing to 8.8 min.", "BoltzTraP2, band interpolation and Boltzmann transport, 5 runs (10 atoms, 5 bands): from 14 s (65 irreducible k-points) to 33 s (2,144 irreducible k-points) on 4 vCPUs (Intel Xeon), summing to 92 s.", "BoltzTraP2, band interpolation and Boltzmann transport (10 atoms, 5 bands, 6,064 irreducible k-points): 2.0 min on 32 vCPUs (Intel Xeon).", "Together these used 3.5 vCPU-hours."]}}